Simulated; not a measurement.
{"formula": "Co21Ge2B6", "space_group": "Fm-3m", "property": "surface energy and work function", "of": {"face": "(1 0 0)", "terminations": ["B, with 2 Ge at 0.30 Å beneath it as cut", "4 Co, with 4 Co at 0.52 Å and Co5B4 at 1.76 Å beneath it as cut"]}, "method": {"name": "r²SCAN on a slab", "program": "dft", "known_error": "In our r²SCAN tests on four faces of Fe and Ni, work functions were 0.25 to 1.0 eV too low, and Fe's mean surface energy matched measurement; other magnets' are untested."}, "notes": ["The slab was started in the crystal's magnetic order, and no other was tried at the face.", "The surface stress is rough: in our test on one face of a metal, it went from 0.8 to 1.9 N/m with the mesh and the thickness.", "The moments are sizes, for each element's outermost atoms, however deep those lie. Each is within a sphere whose radius is about 0.4 of its atom's shortest bond, so a change in that bond at the face changes the value by that alone.", "The slab's two sides differ, so its energy and stress are their means, and any pair of numbers is in the order of the terminations.", "The slab is bare and stoichiometric. A learned potential (PET-OMat) chose its cut and starting positions, from which r²SCAN relaxed it, with its middle held. A reconstruction may have been missed, and no other thickness was tried.", "The remaining notes are on the crystal's structure and ground state.", "r²SCAN puts the magnetic metals Cr, Fe and Co too low in energy beside many of their compounds, so one that has been made can seem unstable, most of all where that element is among its competing phases.", "r²SCAN can give a metal moments that are too large, or that the real one lacks, and can choose the wrong order."], "values": {"mean_surface_energy_J_per_m2": 2.3, "work_function_eV": [4.84, 4.52], "mean_tensile_surface_stress_averaged_over_directions_N_per_m": 0.9, "outer_atoms_move_out_from_slab_middle_A": [{"B": -0.63}, {"Co": -0.07}], "moment_within_spheres_of_topmost_atoms_μB": [{"Co": 1.42}, {"Co": 1.89}], "their_moment_within_spheres_in_the_crystal_μB": [{"Co": 1.57}, {"Co": 1.57}]}, "structure": {"cell": {"a": 10.384}, "sites": [["Co", "4a", 0, 0, 0], ["Co", "32f", 0.3802, 0.3802, 0.3802], ["Co", "48h", 0, 0.1698, 0.1698], ["Ge", "8c", 0.25, 0.25, 0.25], ["B", "24e", 0.2788, 0, 0]], "relaxed_in": "r²SCAN", "starting_structure": "a calculated one from the Materials Project", "slab": {"atoms": 58, "thickness_A": 10.4, "surface_cell": {"a": 7.34, "b": 7.34, "gamma": 90.0}}}, "ground_state": {"method": "r²SCAN", "program": "dft", "energy_above_hull_meV_per_atom": 27, "magnetic_order": "ferromagnetic"}, "notes_on_the_results": {"notes": ["The cut breaks 37.1 Co–Co (2.36 to 2.57 Å), 29.7 Co–Ge (2.34 to 2.85 Å) and 14.8 Co–B (2.05 to 2.09 Å) bonds per nm², for the two new faces together.", "Another cut of this face gives 2.31 J/m², as the mean of its two sides.", "Another cut of this face gives 2.32 J/m²."]}, "run_times": {"this_property": ["The learned potential PET-OMat, first guess at the structure, which DFT may not use (29 atoms): 10 s on 4 vCPUs (AMD EPYC).", "The learned potential PET-OMat, screening and relaxations of candidate slabs, 3 runs (at most 96 atoms): from 45 s (1 face) to 64 s (3 faces) on 16 vCPUs, summing to 2.7 min.", "r²SCAN relaxation in a fixed cell, 2 runs (58 atoms, 25 k-points, spin-polarised, cell with vacuum, 6 steps): 1.9 min each on 16 vCPUs (AMD EPYC).", "r²SCAN relaxation in a fixed cell, 2 runs (spin-polarised, cell with vacuum): 7 s (58 atoms, 25 k-points, 5 steps) and 17 s (87 atoms, 20 k-points, 6 steps) on one H100 GPU.", "r²SCAN single point, 3 runs (spin-polarised): from 2.2 min (29 atoms, 864 k-points) to 5.7 min (87 atoms, 48 k-points, cell with vacuum) on 16 vCPUs (AMD EPYC), summing to 11 min.", "r²SCAN single point, 4 runs (spin-polarised): from 6 s (58 atoms, 64 k-points, cell with vacuum) to 10 s (29 atoms, 832 k-points) on one H100 GPU, summing to 32 s.", "r²SCAN relaxation in a fixed cell, 3 runs (58 atoms, 25 k-points, spin-polarised, cell with vacuum): from 38 s (6 steps) to 3.6 min (5 steps) on 16 vCPUs, summing to 5.6 min.", "r²SCAN single point, 3 runs (58 atoms, 64 k-points, spin-polarised, cell with vacuum): 71 s to 4.0 min each on 16 vCPUs, summing to 7.1 min.", "Together these used 8.0 vCPU-hours and 56 s of an H100.", "These runs were for 7 cuts of its faces together."]}}